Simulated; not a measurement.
{"formula": "Ca4BiSbO", "space_group": "I4mm", "property": "electronic permittivity and Born charges", "method": {"name": "HSE06 perturbation theory, with the ions held, on the structure from r²SCAN+rVV10", "program": "dft", "known_error": "In our tests of HSE06 on 19 crystals without moments, the electronic permittivity was typically 2% from the measured one, and at worst 35% too low."}, "notes": ["The indices and the reflectance, at normal incidence, hold well below the gap and above the vibrations, and the polarisability is by Clausius and Mossotti's relation. A single permittivity is a mean over directions, and the single index and the reflectance follow from the mean electronic permittivity. The principal indices are listed lowest first, and the birefringence is their spread.", "Tensors have x along a and y in the plane of a and b, and a Born tensor is that of the atom at its site's listed position, with a row for each direction of the field. An element's sites are numbered in the structure's order.", "The structure's stability wasn't tested in HSE06.", "The values leave out spin–orbit coupling.", "The remaining notes are on the crystal's structure and ground state.", "Without spin–orbit coupling, the gap in r²SCAN+rVV10 of a compound of Pb, Bi or Po can be far wider than the real one, as it is in PbTe and Bi₂Te₃.", "With spin–orbit coupling a gap in r²SCAN+rVV10 is usually too narrow, so it needn't be nearer the real one than the gap without."], "caution": "Some of these results are doubtful; see the notes after them.", "values": {"electronic_permittivity": 7.88, "refractive_index": 2.81, "principal_refractive_indices": [2.745, 2.838, 2.838], "birefringence": 0.093, "reflectance_below_the_gap": 0.225, "electronic_polarisability_Å3_per_formula_unit": 29.9, "electronic_permittivity_tensor": [[8.06, 0, 0], [0, 8.06, 0], [0, 0, 7.54]], "born_charges_e": [{"site": "Ca1", "mean": 2.35, "tensor": [[2.42, 0, 0], [0, 2.42, 0], [0, 0, 2.21]]}, {"site": "Ca2", "mean": 2.28, "tensor": [[2.44, 0, 0], [0, 2.44, 0], [0, 0, 1.96]]}, {"site": "Ca3", "mean": 2.21, "tensor": [[2.58, 0, 0], [0, 1.81, 0], [0, 0, 2.22]]}, {"site": "Bi", "mean": -2.78, "tensor": [[-2.85, 0, 0], [0, -2.85, 0], [0, 0, -2.63]]}, {"site": "Sb", "mean": -3.01, "tensor": [[-2.98, 0, 0], [0, -2.98, 0], [0, 0, -3.07]]}, {"site": "O", "mean": -3.25, "tensor": [[-3.43, 0, 0], [0, -3.43, 0], [0, 0, -2.91]]}]}, "structure": {"cell": {"a": 4.687, "c": 16.396}, "sites": [["Ca", "2a", 0, 0, 0], ["Ca", "2a", 0, 0, 0.3306], ["Ca", "4b", 0, 0.5, 0.1594], ["Bi", "2a", 0, 0, 0.8015], ["Sb", "2a", 0, 0, 0.5223], ["O", "2a", 0, 0, 0.1531]], "relaxed_in": "r²SCAN+rVV10", "starting_structure": "a calculated one from the Alexandria database"}, "ground_state": {"method": "r²SCAN+rVV10", "program": "dft", "energy_above_hull_meV_per_atom": 0, "magnetic_order": "none"}, "notes_on_the_results": {"notes": ["Where the gap without exact exchange is narrow or closed, as it is here, HSE06's electronic permittivity can be far off."]}, "run_times": {"this_property": ["HSE06 single point (7 atoms, 75 k-points): 12 s on 16 vCPUs (AMD EPYC).", "HSE06 DFPT permittivity and Born charges with their ground state (7 atoms, 75 k-points, 144-point k-mesh for the field's response in a reduced basis, 3,168-point k-mesh for the sum of the electric susceptibility, 3×3×3 k-mesh for the exact exchange in that response): 19 min on 32 vCPUs (AMD EPYC).", "Together these used 10 vCPU-hours."]}}